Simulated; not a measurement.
{"formula": "Ba3CuNb2O9", "space_group": "C2/m", "property": "electric field gradients and quadrupole couplings", "method": {"name": "r²SCAN+U (U = 3 eV on Cu)", "program": "dft", "known_error": "In our tests on 74 crystals, none a known magnet or with a U, 83 quadrupole couplings lay typically 10% from the measured ones, but small ones can be far off, and in four salts with nearly degenerate d orbitals Fe's Mössbauer splittings were mostly 1.6 to 3 times too large."}, "notes": ["The gradients are for atoms at rest. Vzz is the tensor's principal value of largest size. A coupling is the size of eQVzz/h, for the isotope's tabulated quadrupole moment Q (Stone, IAEA, INDC(NDS)-0833, 2021). A site's number counts its element's sites in the structure's order.", "The gradients are those of the magnetic state, whose order, uneven filling of the orbitals or slight distortion can give a site a gradient or an asymmetry that the structure's symmetry forbids. Where it makes a site's atoms differ, the largest is given. An NQR line leaves out the hyperfine field of that order, which would split it.", "The remaining notes are on the crystal's structure and ground state.", "In our tests on ten oxides and oxychlorides of divalent Cu, the gap in r²SCAN with a U missed measured ones by 0.4 eV on average, and was from 1.0 too narrow to 0.4 too wide.", "r²SCAN+U can choose the wrong magnetic order, or give one to a crystal that really has none.", "With a U, an order of the d orbitals can distort a crystal far more than it really does."], "caution": "Some of these results are doubtful; see the notes after them.", "structure": {"cell": {"a": 10.232, "b": 5.674, "c": 7.125, "beta": 93.56}, "sites": [["Ba", "2a", 0, 0, 0], ["Ba", "4i", 0.3307, 0, 0.6645], ["Cu", "2c", 0, 0, 0.5], ["Nb", "4i", 0.3384, 0, 0.1773], ["O", "2b", 0, 0.5, 0], ["O", "4e", 0.25, 0.25, 0], ["O", "4i", 0.1885, 0, 0.3193], ["O", "8j", 0.0768, 0.251, 0.6739]], "relaxed_in": "r²SCAN+U (U = 3 eV on Cu)", "starting_structure": "a calculated one from the Alexandria database"}, "values": {"sites": {"Ba1": {"Vzz_1e21_V_per_m2": 2.67, "asymmetry": 0.16, "isotope": "137Ba", "quadrupole_coupling_size_MHz": 15.3, "highest_NQR_line_MHz": 7.66}, "Ba2": {"Vzz_1e21_V_per_m2": -1.54, "asymmetry": 0.3, "isotope": "137Ba", "quadrupole_coupling_size_MHz": 8.76, "highest_NQR_line_MHz": 4.45}, "Cu": {"Vzz_1e21_V_per_m2": -20.6, "asymmetry": 0.0, "Vzz_axis": "at 90° to its shortest bond (to O)", "isotope": "63Cu", "quadrupole_coupling_size_MHz": 110, "highest_NQR_line_MHz": 54.8}, "Nb": {"Vzz_1e21_V_per_m2": 0.99, "asymmetry": 0.84, "isotope": "93Nb", "quadrupole_coupling_size_MHz": 7.62, "highest_NQR_line_MHz": 1.19}, "O1": {"Vzz_1e21_V_per_m2": 1.87, "asymmetry": 0.03, "isotope": "17O", "quadrupole_coupling_size_MHz": 1.16, "highest_NQR_line_MHz": 0.347}, "O2": {"Vzz_1e21_V_per_m2": 2.1, "asymmetry": 0.22, "isotope": "17O", "quadrupole_coupling_size_MHz": 1.3, "highest_NQR_line_MHz": 0.387}, "O3": {"Vzz_1e21_V_per_m2": -0.47, "asymmetry": 0.49, "isotope": "17O", "quadrupole_coupling_size_MHz": 0.292, "highest_NQR_line_MHz": 0.084}, "O4": {"Vzz_1e21_V_per_m2": 3.56, "asymmetry": 0.2, "isotope": "17O", "quadrupole_coupling_size_MHz": 2.2, "highest_NQR_line_MHz": 0.656}}}, "ground_state": {"method": "r²SCAN+U", "program": "dft", "energy_above_hull_meV_per_atom": 0, "magnetic_order": "antiferromagnetic"}, "notes_on_the_results": {"notes": ["By Löwdin's projections, Cu's d orbitals hold 9.24 electrons, and dxy + dx²−y² − (dxz + dyz)/2 − dz² is −0.69, with z along the axis of Vzz. These counts move charge from anions to cations, so they compare only between sites with like neighbours, and to about 0.03 electron. A positive imbalance makes Vzz more positive, but uneven p orbitals, which aren't counted, often outweigh it.", "Where the asymmetry is near 1, Vzz's sign and axis say little.", "The remaining notes are on the crystal's structure and ground state.", "The crystal's relaxation began in space group P-3m1 with 15 atoms in the primitive cell, and didn't keep that symmetry.", "The electrons with a U may settle in several states, and this is the lowest that a search found in this cell."]}, "run_times": {"this_property": ["r²SCAN+U single point with electric field gradients (30 atoms, 120 k-points, spin-polarised): 89 s on 16 vCPUs (AMD EPYC).", "r²SCAN+U single point (30 atoms, 120 k-points, spin-polarised): 2.0 min on 16 vCPUs (AMD EPYC).", "Together these used 57 vCPU-minutes."]}}